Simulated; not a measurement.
{"formula": "Sr3WN4", "space_group": "Pmn2_1", "property": "point defect", "of": {"defect": "C on N's site", "site": ["N", "4b", 0.2023, 0.692, 0.5525]}, "method": {"name": "r²SCAN supercell at one k-point, searched from several starting structures in PBEsol, relaxed in VASP, given its energies by single points in our DFT code, corrected for its size, and set against HSE06's band edges", "program": "VASP 6.6.1 for the supercells' structures, with our DFT code for their energies, our DFT code for the band edges and the permittivity, and pydefect 0.10.1 for the correction", "known_error": "Twenty-four acceptors' levels were 0.26 eV from measured ones on average, and mostly too deep; formation energies were 0.5 eV off for Schottky and Frenkel pairs, nearly all in halides, and a like calculation of neutral oxygen vacancies was 0.8 eV off. All those tests but the oxygen vacancies' had VASP's energies for the supercells, and not our DFT code's. The cells weren't relaxed again in our DFT code, which would usually change the energies only slightly. A capture's relaxation and emission peak are more sensitive to that."}, "notes": ["N₂ is taken as no richer than at 1000 K and 1 bar, and all else is at 0 K.", "The remaining notes are on the crystal's structure and ground state.", "The gap in r²SCAN is typically 20 to 30% too narrow, by our tests."], "caution": "Some of these results are doubtful; see the notes after them.", "values": {"host_band_gap_eV": 3.13, "stable_charges": [3, 1, 0, -1], "further_charges_may_be_stable": true, "transition_levels": [{"charges": "+3/+1", "above_valence_band_eV": null, "below_conduction_band_eV": null}, {"charges": "+1/0", "above_valence_band_eV": null, "below_conduction_band_eV": null}, {"charges": "0/-1", "above_valence_band_eV": 1.59, "below_conduction_band_eV": 1.54}], "formation_energy_with_fermi_level_at_valence_band_top_eV": {"+3": null, "+2": null, "+1": null, "0": 2.09, "-1": 3.68}, "formation_energy_with_fermi_level_in_mid_gap_eV": 2.09, "growth_for_these_energies": {"favours_the_defect": "most", "chemical_potentials_from_elements_at_0_K_eV": {"C": -0.22, "N": -1.79}, "in_equilibrium_with": ["solid Sr₅W₂N₇ (structure by analogy)", "solid Sr₂N from the Materials Project", "solid SrCN₂ from the Materials Project"]}, "unpaired_electrons": {"+3": null, "+1": null, "0": 1, "-1": 0}, "capture_of_a_carrier": {"charge_before": -1, "captures": "hole", "zero_phonon_line_eV": 1.59, "relaxation_energy_eV": 0.44, "mean_phonon_energy_meV": 61, "huang_rhys_factor": null, "classical_barrier_to_nonradiative_capture_eV": null, "emission_peak_if_radiative_eV": 1.15, "emission_width_at_300_K_eV": 0.42}}, "structure": {"cell": {"a": 7.922, "b": 6.885, "c": 5.69}, "sites": [["Sr", "2a", 0, 0.1437, 0], ["Sr", "4b", 0.2433, 0.3255, 0.4989], ["W", "2a", 0, 0.821, 0.4662], ["N", "2a", 0, 0.0878, 0.5459], ["N", "2a", 0, 0.8161, 0.142], ["N", "4b", 0.2023, 0.692, 0.5525]], "relaxed_in": "r²SCAN", "starting_structure": "a calculated one from the Open Quantum Materials Database"}, "ground_state": {"method": "r²SCAN", "program": "our DFT code", "energy_above_hull_meV_per_atom": 49, "magnetic_order": "none"}, "notes_on_the_results": {"notes": ["Charges from +3 to −1 were calculated, in a supercell of 64 atoms whose images lie 11.4 Å apart. There, at one mean-value k-point, away from Γ, VASP relaxed 22 defect structures with PBEsol, and then, with r²SCAN, the best at each charge that the defect held. A relaxation stops, often at its first step in the second functional, once it is predicted to gain under 4 meV more in the first or 8 meV in the second, and that gain is counted. One that runs out of steps may have up to 50 meV left. The size correction (after Kumagai and Oba) uses a static permittivity of 8.9 to 11.7 by axis. Of three sites it is on the one that is lowest at a charge of −1, by 0.03 and 0.34 eV in PBEsol. Its other charges were started only there, and on another site its levels may differ.", "Aligned by the mean electrostatic potential, HSE06's valence-band top lies 0.49 eV below r²SCAN's, and its conduction-band bottom 0.16 eV above r²SCAN's, whose gap is 2.48 eV with the supercell's settings. These values leave out spin–orbit coupling, which hardly changes the ground state's gap. Unless it is said below, a deep level stays put while those edges move, so its depth changes by that edge's shift.", "The formation energies and levels are from single points in our DFT code with r²SCAN, at the same k-point, on the structures that VASP relaxed: the perfect cell's and the defect's at charges of +3, +2, +1, 0 and −1, and also as the trapped hole distorts it. The elements' energies are our DFT code's too, as the chemical potentials are. The structures, the spins, the orbitals that decide which states count and the relaxation that follows a capture are VASP's. So are r²SCAN's own gap and band edges above.", "A charge between +3 and +1 may be stable too.", "At a charge of −1, it has 1 W at 1.94 Å and 3 Sr at 2.60 to 2.67 Å, where N had 1 W at 1.90 Å and 3 Sr at 2.56 to 2.63 Å. At a charge of 0, with one unpaired electron and 46% of the atoms' spin on one C, it has 1 W at 1.98 Å and 3 Sr at 2.61 to 2.71 Å, where N had 1 W at 1.90 Å and 3 Sr at 2.56 to 2.63 Å. At a charge of +1, with two unpaired electrons and 47% of the atoms' spin on one C, it has 1 W at 2.03 Å and 3 Sr at 2.70 to 2.78 Å, where N had 1 W at 1.90 Å and 3 Sr at 2.56 to 2.63 Å. At a charge of +3, it has 1 N at 1.28 Å and 1 Sr at 2.76 Å, where N had 1 W at 1.90 Å and 3 Sr at 2.56 to 2.63 Å (of which 2 Sr are now 2.85 Å away and 1 W is now 2.23 Å away), and one N atom has moved 1.5 Å towards the defect's site.", "At a charge of −1 the defect can capture a hole from the valence-band top, which frees 1.59 eV. The atoms then move, by 1.8 amu^½ Å in mass-weighted distance, and give 0.44 eV to phonons, so the emission peaks at 1.15 eV. Of that relaxation, 0.21 eV is the correction for the cell's size, mostly for the ions' polarisation beyond it. The motion and its forces are only those within the cell. By the forces that set off that motion, the phonons' mean energy is 61 meV. That makes the band 0.38 eV wide at half its height in the cold, and 0.42 eV at 300 K. The classical barrier to capture and the Huang–Rhys factor are too sensitive to the small forces that were left on the initial structure to be given. Any error in HSE06's gap passes into these energies. Stiff modes rule the phonons' mean energy, so a Huang–Rhys factor made from it would be a lower bound. In our tests in GaN, this method's emission peaks were 0.15 to 0.9 eV too low.", "The spin isn't settled, since with no unpaired electrons the charge of +1 lies only about 0.09 eV higher than with two.", "The size correction reaches 1.7 eV, so the energy at a charge of +3 is less sure. Each charge's spin was chosen at a k-point that splits degenerate levels, and in PBEsol unless another came close there, so a higher one may be the true one. Only the nearest neighbours are listed, so longer bonds may be left out. HSE06 often makes so wide a gap too narrow, by a few tenths of an eV or, in the widest, by over 2 eV, so levels may lie further from one edge or both than is given, and one just inside the true gap may be missed. The edges' error also passes into the formation energies of charged states, and of those with a shallow or localised carrier.", "With two or more holes, this defect may have a lower structure than the search found, since the atoms around it can then bond or move in more ways than were tried. So the values that this is likeliest to change aren't given, and the others are for the structures that were found.", "The remaining notes are on the crystal's structure and ground state.", "The crystal lies 49 meV per atom above another structure of this formula, one built by analogy with a form of Sr₃MoN₄, in space group C2/c."]}, "run_times": {"this_property": ["Our DFT code, r²SCAN single point (16 atoms, 36 k-points): 10 s on 4 vCPUs (AMD EPYC).", "Our DFT code, HSE06 single point with band energies (16 atoms, 36 k-points, bands at 1 k-point): 65 s on 16 vCPUs (AMD EPYC).", "Our DFT code, r²SCAN single point with band energies (16 atoms, 90 k-points, bands at 4 k-points): 20 s on 4 vCPUs (AMD EPYC).", "Our DFT code, r²SCAN DFPT Γ-point phonons, permittivity and Born charges with their ground state (16 atoms, 48 k-points, further k-points of its own for the field's response): 57 s on 16 vCPUs (AMD EPYC).", "pydefect, finite-size charge corrections, 32 runs: 2 to 4 s each on 4 vCPUs (AMD EPYC), summing to 84 s.", "Our DFT code, r²SCAN single point, 7 runs (64 atoms, 1 k-point): from 23 s (charged cell) to 57 s (spin-polarised, charged cell) on 4 vCPUs (Intel Xeon), summing to 4.3 min.", "Our DFT code, r²SCAN single point with band energies (16 atoms, 90 k-points, bands at 14 k-points): 30 s on 4 vCPUs (Intel Xeon).", "Its runs, timed or not, include those on the perfect crystal, and any on an element, but not those behind its hull of competing phases."]}}